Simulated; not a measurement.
{"formula": "Li2PbGeS4", "space_group": "I-42m", "property": "Raman spectrum", "method": {"name": "harmonic modes at Γ, from force constants, Born charges and Raman tensors by perturbation theory in r²SCAN, with Placzek's formula for a powder's areas at 532 nm and 300 K, off resonance", "program": "The DFT code, with our own scripts for the modes, their symmetries and their areas", "known_error": "In our tests on 40 insulators, half of 110 measured Raman lines were met within 1.4%, and nine in ten within 7%; the line of largest area was the one that is measured strongest in 8 of 10 crystals (whose spectra we took from memory), and no efficiency was set against a measured one."}, "notes": ["Strongest means of largest area. Widths aren't calculated, and a narrow line may stand taller.", "Only a few kinds of bond are examined in naming a mode's motion, so it may also stretch others.", "The vibrations are calculated without spin–orbit coupling, which can shift them with such heavy atoms.", "Stability away from Γ wasn't calculated.", "The remaining notes are on the crystal's structure and ground state.", "The gap in r²SCAN is typically 20 to 30% too narrow, by our tests.", "With spin–orbit coupling a gap in r²SCAN is usually too narrow, so it needn't be nearer the real one than the gap without."], "caution": "Some of these results are doubtful; see the notes after them.", "values": {"lines_allowed_by_symmetry": 14, "strongest_line_cm-1": 364, "strongest_line_percent_of_area": 30, "strongest_line_efficiency_1e-9_per_cm_per_sr": 1200, "total_efficiency_1e-9_per_cm_per_sr": 4200, "lines": [{"frequency_cm-1": 13, "symmetry": "E", "area_percent_of_strongest": null, "kinetic_energy_and_motion": "Pb 45%, S 40%"}, {"frequency_cm-1": 49, "symmetry": "B2", "area_percent_of_strongest": null, "kinetic_energy_and_motion": "Pb 51%, S 31%, Ge 17%"}, {"frequency_cm-1": 106, "symmetry": "E", "area_percent_of_strongest": 47, "kinetic_energy_and_motion": "S 88%; turns GeS₄ groups"}, {"frequency_cm-1": 183, "symmetry": "A1", "area_percent_of_strongest": 98, "kinetic_energy_and_motion": "S 100%; bends GeS₄ groups"}, {"frequency_cm-1": 185, "symmetry": "E", "area_percent_of_strongest": 31, "kinetic_energy_and_motion": "S 53%, Ge 36%; bends GeS₄ groups"}, {"frequency_cm-1": 188, "symmetry": "B2", "area_percent_of_strongest": 5, "kinetic_energy_and_motion": "S 48%, Li 39%; bends GeS₄ groups"}, {"frequency_cm-1": 211, "symmetry": "B1", "area_percent_of_strongest": "<1", "kinetic_energy_and_motion": "S 67%, Li 33%; bends GeS₄ groups"}, {"frequency_cm-1": 216, "symmetry": "B2", "area_percent_of_strongest": 2, "kinetic_energy_and_motion": "Li 56%, Ge 25%, S 19%"}, {"frequency_cm-1": 255, "symmetry": "B1", "area_percent_of_strongest": "<1", "kinetic_energy_and_motion": "Li 67%, S 33%"}, {"frequency_cm-1": 360, "symmetry": "E", "area_percent_of_strongest": 7, "kinetic_energy_and_motion": "Li 98%"}, {"frequency_cm-1": 364, "symmetry": "A1", "area_percent_of_strongest": 100, "kinetic_energy_and_motion": "S 100%; stretches Ge–S symmetrically"}, {"frequency_cm-1": 376, "symmetry": "E", "area_percent_of_strongest": 6, "kinetic_energy_and_motion": "Li 75%, S 21%"}, {"frequency_cm-1": 389, "symmetry": "E", "area_percent_of_strongest": 13, "kinetic_energy_and_motion": "S 68%, Ge 25%; stretches Ge–S antisymmetrically"}, {"frequency_cm-1": 391, "symmetry": "B2", "area_percent_of_strongest": 26, "kinetic_energy_and_motion": "S 72%, Ge 28%; stretches Ge–S antisymmetrically"}], "optical_modes_by_where_symmetry_allows_them": {"Raman": "2A1 + 2B1", "Raman and infrared": "4B2 + 6E", "neither Raman nor infrared": "A2"}, "mean_electronic_permittivity": 6.7}, "structure": {"cell": {"a": 6.523, "c": 7.872}, "sites": [["Li", "4d", 0, 0.5, 0.25], ["Pb", "2a", 0, 0, 0], ["Ge", "2b", 0, 0, 0.5], ["S", "8i", 0.197, 0.197, 0.3388]], "relaxed_in": "r²SCAN", "starting_structure": "a measured one from the Crystallography Open Database"}, "ground_state": {"method": "r²SCAN", "program": "dft", "energy_above_hull_meV_per_atom": 0, "magnetic_order": "none"}, "notes_on_the_results": {"notes": ["Its lines under 50 cm⁻¹ aren't counted among the strongest, in the shares or in the efficiencies. They lie close to the laser's own line, and their areas go nearly as the inverse square of an unsure frequency. As calculated, and in percent of the strongest line above 50 cm⁻¹, those areas are 55 at 13 and 34 at 49 cm⁻¹.", "The line at 183 cm⁻¹ is 98% as strong as the strongest, so a small error could make them change places.", "In the vibration at 364 cm⁻¹, with the largest move of an atom taken as 0.1 Å, the first-order changes of length include +0.10 Å for Ge–S (2.22 Å long) and −0.03 Å for Li–S (2.46 Å long).", "With a least direct gap of only 2.69 eV in r²SCAN, the Raman strengths are rough, and in our test a gap of 1.2 eV gave ZnO the wrong strongest line. They grow fast as a gap narrows, so any error in the gap shows in them, and a laser of 2.33 eV that is near the real gap, or above it, gives other strengths, by resonance.", "The lowest frequency is too near zero to tell whether the crystal would distort, since for such a vibration a real one under 20 cm⁻¹ can't be told from an imaginary one.", "The polar mode at 13 cm⁻¹ is so soft that a small error in the forces would move it far.", "Polar modes are given at their transverse frequencies, with only the Raman area that is scattered within about 15 cm⁻¹ of those. Their longitudinal and oblique waves scatter at other frequencies, up to 440 cm⁻¹, and are left out of the lines, the total and the shares."]}, "run_times": {"this_property": ["r²SCAN DFPT Γ-point phonons, permittivity and Born charges with their ground state (8 atoms, 5×5×5 k-mesh, further k-points of its own for the field's response): 23 s on 16 vCPUs (AMD EPYC).", "r²SCAN DFPT Γ-point phonons with their ground state (8 atoms, 7×7×7 k-mesh): 25 s on 16 vCPUs (AMD EPYC).", "r²SCAN DFPT Raman tensors and χ⁽²⁾ with their ground state (8 atoms, 4×4×4 k-mesh, 6×6×6 k-mesh for the density and further k-points of its own for the field's response): 33 s on 16 vCPUs (AMD EPYC).", "Together these used 22 vCPU-minutes."]}}